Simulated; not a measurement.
{"formula": "Cs2TlScF6", "space_group": "Fm-3m", "property": "Bader charges", "method": {"name": "r²SCAN, with Bader's analysis of the density", "program": "our DFT code", "known_error": "In our tests on over 100 crystals, our DFT code's and VASP's mean charges of an element differed by 0.01 e in the median, and by about 0.3 e at most, in perchlorates, where our DFT code's match a calculation with all the electrons."}, "notes": ["A Bader charge is not an oxidation state: in a salt it's usually smaller, and in an alloy it also counts how the atoms share the space.", "Our own script averages the atoms' charges, and gives any maximum of the density on a bond between two like atoms of a non-metal or metalloid to those atoms.", "The values leave out spin–orbit coupling.", "The remaining notes are on the crystal's structure and ground state.", "The gap of a halide in r²SCAN is typically 25 to 35% too narrow, by our tests.", "With spin–orbit coupling a gap in r²SCAN is usually too narrow, so it needn't be nearer the real one than the gap without."], "structure": {"cell": {"a": 9.37}, "sites": [["Cs", "8c", 0.25, 0.25, 0.25], ["Tl", "4a", 0, 0, 0], ["Sc", "4b", 0.5, 0.5, 0.5], ["F", "24e", 0.2846, 0, 0]], "relaxed_in": "r²SCAN", "starting_structure": "a calculated one from the Materials Project"}, "values": {"mean_charges_e": {"Cs": 0.92, "Tl": 0.88, "Sc": 2.22, "F": -0.82}, "mean_basin_volumes_Å3": {"Cs": 36.1, "Tl": 27.0, "Sc": 8.0, "F": 16.4}}, "ground_state": {"method": "r²SCAN", "program": "our DFT code", "energy_above_hull_meV_per_atom": 0, "magnetic_order": "none"}, "run_times": {"this_property": ["Our DFT code, r²SCAN single point with Bader charges (10 atoms, 6×6×6 k-mesh): 12 s on 4 vCPUs (Intel Xeon)."]}}